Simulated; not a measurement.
{"formula": "CuInP2S6", "space_group": "Cc", "property": "surface energy and band edges", "of": {"face": "(0 0 1)", "terminations": ["3 S, with Cu at 0.13 Å beneath it as cut", "3 S, with P at 0.52 Å beneath it as cut"]}, "method": {"name": "r²SCAN+rVV10 on a slab", "program": "dft"}, "notes": ["The cut breaks no bond between nearest neighbours.", "The slab's two sides differ, so its energy and stress are their means, and any pair of numbers is in the order of the terminations.", "The slab is bare and stoichiometric. A learned potential (PET-OMat) chose its cut.", "The remaining notes are on the crystal's structure and ground state.", "r²SCAN+rVV10 puts Cu's and Ag's filled d levels too high, so such a compound's gap is typically 0.6 to 1.1 eV too narrow, and can close."], "caution": "Some of these results are doubtful; see the notes after them.", "structure": {"cell": {"a": 6.092, "b": 10.552, "c": 13.259, "beta": 98.86}, "sites": [["Cu", "4a", 0, 0.0852, 0], ["In", "4a", 0.0405, 0.2483, 0.6358], ["P", "4a", 0.0101, 0.418, 0.0356], ["P", "4a", 0.0626, 0.4172, 0.206], ["S", "4a", 0.1343, 0.4137, 0.4914], ["S", "4a", 0.1741, 0.0971, 0.4891], ["S", "4a", 0.1786, 0.2659, 0.9888], ["S", "4a", 0.396, 0.4245, 0.2485], ["S", "4a", 0.4016, 0.073, 0.2442], ["S", "4a", 0.4282, 0.2469, 0.7451]], "relaxed_in": "r²SCAN+rVV10", "starting_structure": "a calculated one from the Open Quantum Materials Database", "slab": {"atoms": 40, "thickness_A": 26.2, "surface_cell": {"a": 6.09, "b": 6.09, "gamma": 60.0}}}, "values": {"mean_surface_energy_J_per_m2": null, "ionisation_energy_eV": null, "electron_affinity_eV": null}, "ground_state": {"method": "r²SCAN+rVV10", "program": "dft", "energy_above_hull_meV_per_atom": 1, "magnetic_order": "none"}, "notes_on_the_results": {"notes": ["As cut, the slab has an electric field inside, from a polar cut or from charge that passes between its sides, and it wasn't relaxed. Another termination of this face needn't have one. Such a field tilts a slab's levels, and makes its energy depend on its thickness. So its figures are unreliable, and none is given as a value."], "on_the_method": {"known_error": "None applies, since it gives no value."}}, "run_times": {"this_property": ["The learned potential PET-OMat, first guess at the structure, which DFT may not use (20 atoms): 11 s on 4 vCPUs (Intel Xeon).", "The learned potential PET-OMat, screening and relaxations of candidate slabs, 2 runs: 2.3 min (at most 200 atoms, 1 face) and 7.6 min (at most 128 atoms, 16 faces) on 16 vCPUs (Intel Xeon).", "r²SCAN+rVV10 single point (40 atoms, 16 k-points, cell with vacuum): 26 s on 16 vCPUs (AMD EPYC).", "r²SCAN+rVV10 single point (20 atoms, 32 k-points): 31 s on 4 vCPUs (Intel Xeon Platinum 8259CL).", "r²SCAN+rVV10 single point with band energies, 2 runs (20 atoms, bands at 1 k-point): 27 s (24 k-points) and 33 s (30 k-points) on 4 vCPUs (Intel Xeon).", "HSE06 single point with band energies (20 atoms, 30 k-points, bands at 2 k-points): 63 s on 16 vCPUs (Intel Xeon).", "Together these used 3.1 vCPU-hours."]}}